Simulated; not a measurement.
{"formula": "CrSb3(PO4)6", "space_group": "R3", "property": "magnetic ground state among collinear orders", "method": {"name": "r²SCAN+U (U = 1 eV on Cr)", "program": "dft", "known_error": "On oxides and halides with a U in our tests, it told rightly whether a magnet has a net moment or is an antiferromagnet in 158 of 184, missed measured ordered moments by 0.3 μB on average, and gave an order to 10 of 11 that really have none. Its competing phases and elements may have used one too. Put on one zero, their energies agreed within 0.13 meV per atom in nine of ten, but about one magnetic run in fifty ended in another state."}, "notes": ["The moments are spins alone, and a site's is that within a sphere whose radius is about 0.4 of its atom's shortest bond.", "The values with spin–orbit coupling rest on a further run, with no atom moved and the spins started along c. All the others leave it out.", "In our tests on oxides, the gap in r²SCAN with a U missed measured ones by 0.5 eV on average, and was about as often too wide as too narrow."], "caution": "Some of these results are doubtful; see the notes after them.", "values": {"magnetic_order": "ferromagnetic", "kind_of_order_is_decided_in_this_method": false, "net_moment_μB_per_formula_unit": 3.0, "magnetisation_T": 0.079, "site_moments_μB": {"Cr": 2.43}, "with_spin_orbit": {"sizes_of_spin_moments_μB": {"Cr": 2.43}, "net_spin_moment_μB_per_formula_unit": 3.0}, "without_it_on_the_same_k_points": {"sizes_of_spin_moments_μB": {"Cr": 2.43}, "net_spin_moment_μB_per_formula_unit": 3.0}}, "structure": {"cell": {"a": 8.295, "c": 22.231}, "sites": [["Cr", "3a", 0, 0, -0.0003], ["Sb", "3a", 0, 0, 0.2088], ["Sb", "3a", 0, 0, 0.4943], ["Sb", "3a", 0, 0, 0.7029], ["P", "9b", 0.0016, 0.7127, 0.6028], ["P", "9b", 0.0033, 0.2853, 0.0994], ["O", "9b", -0.0011, 0.8029, 0.5422], ["O", "9b", 0.0322, 0.2019, 0.4416], ["O", "9b", 0.0819, 0.22, 0.7537], ["O", "9b", 0.0819, 0.2197, 0.0511], ["O", "9b", 0.1434, 0.4611, 0.8275], ["O", "9b", 0.1638, 0.6938, 0.9297], ["O", "9b", 0.1938, 0.7527, 0.6166], ["O", "9b", 0.1978, 0.7527, 0.3187]], "relaxed_in": "r²SCAN+U (U = 1 eV on Cr)", "starting_structure": "a calculated one from the Alexandria database"}, "ground_state": {"method": "r²SCAN+U", "program": "dft", "energy_above_hull_meV_per_atom": 0}, "notes_on_the_results": {"notes": ["The magnetic order is undecided, since the lowest states are too close to rank with confidence. One of them has opposed spins and no net moment, and the values are for another. The spins lie 8.3 Å or more apart and hardly couple, so they would be paramagnetic at all but the lowest temperatures.", "This is the lowest state found from five collinear starts. With the full k-points, and relaxed only where that promised a gain, the best other state, in which the share of Cr–Cr pairs that are opposed is 2/3 at 8.30 Å and 2/3 at 8.82 Å, lies within 0.1 meV per Cr of it."]}}